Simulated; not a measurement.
{"formula": "HgCd2Te3", "space_group": "Cc", "property": "effective masses", "method": {"name": "r²SCAN+rVV10 without spin–orbit coupling or phonons, as the bare bands' conductivity masses, averaged over each edge's carriers at 300 K", "program": "The DFT code and BoltzTraP2 26.3.1", "known_error": "In our tests against HSE06 with spin–orbit coupling, r²SCAN's mean masses were 8% off for the electrons of 12 semiconductors and 13% off for the holes of nine, which were mostly too light."}, "notes": ["A carrier's mass is the harmonic mean over directions.", "The distance to the next band is the least at one k-point, among the states within 0.1 eV of the edge.", "Spin–orbit coupling on its heavy atoms can change the masses markedly.", "The remaining notes are on the crystal's structure and ground state.", "The ground state's two gaps alone don't show whether spin–orbit coupling has inverted the bands.", "Without spin–orbit coupling, a narrow gap in r²SCAN+rVV10 of a compound of Sb, Te, Hg or Tl can be too wide as well as too narrow.", "With spin–orbit coupling a gap in r²SCAN+rVV10 is usually too narrow, unless the bands are inverted, so it needn't be nearer the real one than the gap without."], "values": {"electron_mass_mₑ": 0.063, "electron_masses_by_direction_mₑ": {"at 11° from [101]": 0.062, "across that direction": 0.063}, "electron_density_of_states_mass_mₑ": 0.057, "effective_density_of_conduction_states_at_300_K_per_cm3": 3.4e+17, "conduction_bottom_at": "Γ", "distance_to_the_next_conduction_band_eV": 0.97, "hole_mass_mₑ": 0.54, "hole_masses_by_direction_mₑ": {"at 3° from [101]": 0.52, "at 3° from [10−1]": 0.54, "along b": 0.57}, "hole_density_of_states_mass_mₑ": 1.5, "effective_density_of_valence_states_at_300_K_per_cm3": 4.5e+19, "valence_top_at": "Γ", "distance_to_the_next_valence_band_eV": 0.0}, "structure": {"cell": {"a": 7.985, "b": 13.828, "c": 7.989, "beta": 109.52}, "sites": [["Hg", "4a", 0, 0.0832, 0], ["Cd", "4a", -0.0007, 0.4168, 0.0005], ["Cd", "4a", 0.0006, 0.25, 0.5005], ["Te", "4a", 0.3744, 0.4164, 0.1247], ["Te", "4a", 0.3751, 0.2497, 0.6261], ["Te", "4a", 0.3759, 0.0835, 0.126]], "relaxed_in": "r²SCAN+rVV10", "starting_structure": "a calculated one from the Alexandria database"}, "ground_state": {"method": "r²SCAN+rVV10", "program": "dft", "energy_above_hull_meV_per_atom": 4, "magnetic_order": "none"}, "notes_on_the_results": {"notes": ["Three bands meet at the valence top."]}, "run_times": {"this_property": ["r²SCAN+rVV10 single point with band energies, 6 runs (12 atoms, 63 k-points): from 19 s (bands at 46 k-points) to 82 s (bands at 320 k-points) on 16 vCPUs (AMD EPYC), summing to 5.9 min.", "BoltzTraP2, band interpolation and Boltzmann transport (12 atoms, 5 bands, 775 irreducible k-points): 36 s on 4 vCPUs (AMD EPYC).", "Together these used 97 vCPU-minutes."]}}